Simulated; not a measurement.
{"formula": "Hf4TiC5", "space_group": "I4/m", "property": "barrier to an atom's migration", "of": {"atom": "C", "mechanism": "vacancy", "path": "the easiest that leads in all three directions"}, "method": {"name": "r²SCAN in a supercell, on paths from nudged elastic bands in the learned potential PET-MAD", "program": "The DFT code, with UPET 0.3.1 and ASE 3.30 for the paths", "known_error": ""}, "notes": ["The barrier is the least energy, above the lowest form of one isolated vacancy, at which the hops that were found join into one network in three directions. The energy to make the vacancy, its binding to other defects, and zero-point motion are left out.", "The supercell has 80 atoms and repeats every 10.3 Å, with the crystal's lattice held. The vacancy is neutral, since the crystal is a metal.", "The potential's own figures and the size corrections come from structures that the learned potential PET-MAD relaxed and DFT didn't. The potential was trained on r²SCAN.", "Each energy has its own size correction, for the strain between the defect and its periodic copies, which the potential finds in a cell of 320 atoms.", "An element's sites are numbered in the order in which the structure lists them.", "The search follows a limited number of forms and hops, and can miss a lower path.", "Fixed settings of the search for hops, unless a run says otherwise: BFGS relaxes the defect's forms to 0.015 eV/Å or for 150 steps, whichever comes first. Each hop is first relaxed halfway along, in up to 5 of the roomiest ways past the atoms in between. Only hops that may bear on a barrier, and a few more, get a band, by one of those ways. Another way gets one only if its middle lies below that band's top, so a lower way can be missed. A band starts with 5 to 9 images between its ends, and has springs of 1 eV/Å² and the improved tangent. FIRE moves it to 0.3 eV/Å or for 25 steps, and then, with its top image climbing and looser limits for the others, to 0.04 eV/Å or for 80 steps. A band that passes a resting place is split there. A top image that hasn't settled is then moved on its own, by BFGS. A hop is given up if its ends relax to other places, if over 0.12 eV/Å is left on its top image, or if an atom jumps over 2.2 Å between images. In a larger cell BFGS relaxes each form and saddle to 0.01 eV/Å or for 110 steps, with a saddle kept from moving along its unstable mode, or along its band if none is found. It counts as lost there if its fastest atom's distance to one of its 4 nearest neighbours changes by over 0.3 Å. Any band still running 120 minutes into the search is stopped, and so is any relaxation at 180 minutes.", "Fixed settings of the denser bands in PET-MAD: up to 12 hops that still have no saddle, and may decide the easiest path or the barrier that was asked for, get such bands from two starts, and keep the lower. Those have 7 to 35 images between their ends, whatever number the run has set, and springs of 5 eV/Å². FIRE moves them whole for up to 250 steps, and only then do their top images climb, by BFGS. They are given up 220 minutes into the search, and in this potential the search's other two limits on time are 180 minutes longer than usual.", "Fixed settings of DFT's correction of a hop: it takes up to 10 quasi-Newton steps, which start from the potential's force constants and move no atom over 0.2 Å. They end once the next is predicted to change the energy by under 0.02 eV, or 0.06 after the last that is allowed, and that change is added. A saddle whose first forces reach 0.15 eV/Å (rms) is also tested by a step off it, if any step is left.", "The values leave out spin–orbit coupling."], "caution": "Some of these results are doubtful; see the notes after them.", "values": {"barrier_in_all_three_directions_eV": 4.07, "hops_calculated_in_DFT": [{"between": "C1 and C2", "length_Å": 3.22, "saddle_above_the_lowest_form_eV": 4.07}, {"between": "C1 and C1", "length_Å": 4.59, "direction": "along c", "saddle_above_the_lowest_form_eV": 4.38}, {"between": "C2 and C2", "length_Å": 3.19, "direction": "along ⟨120⟩", "saddle_above_the_lowest_form_eV": 4.48}], "neighbours_of_the_moving_atom": {"at_the_limiting_saddle": "1 Ti at 1.89 Å and 1 Hf at 2.03 Å", "nearest_other_atom_there": "C at 2.77 Å", "nearest_Ti_there_had_they_not_moved": "1.50 Å", "nearest_Ti_when_it_is_on_its_lattice_site": "1 at 2.26 Å"}, "size_correction_in_the_barrier_eV": -0.03, "by_the_learned_potential_alone": {"barrier_in_all_three_directions_eV": 3.52, "energies_along_the_limiting_hop_without_size_correction_eV": [0.0, 1.07, 2.81, 3.56, 2.82, 1.19, 0.19], "limiting_hop_bows_by_Å": 0.0}}, "structure": {"cell": {"a": 7.248, "c": 4.592}, "sites": [["Hf", "8h", 0.2013, 0.3999, 0], ["Ti", "2a", 0, 0, 0], ["C", "2b", 0, 0, 0.5], ["C", "8h", 0.0987, 0.7049, 0]], "relaxed_in": "r²SCAN", "starting_structure": "a calculated one from the Alexandria database"}, "ground_state": {"method": "r²SCAN", "program": "dft", "energy_above_hull_meV_per_atom": 34, "magnetic_order": "none"}, "notes_on_the_results": {"notes": ["As the potential relaxes it, without DFT, the vacancy is lowest at C1. It is 0.19 eV higher at C2.", "The path also needs 1 other kind of hop, with a lower saddle, which this calculation left to the potential.", "On the potential's vacancy and saddle, r²SCAN found forces of 0.21 eV/Å (rms). Relaxing them in r²SCAN moved atoms by up to 0.04 Å. That took 1 step for the vacancy and 1 step for the saddle.", "Of 11 candidate hops, the potential has a finished band for 7. The search dropped 2 of the 11 beforehand, for lying over about 5 eV halfway or for sliding to another resting place. With no correction for the cell's size, it has the limiting hop's top at 3.56 eV. The lowest hops that this calculation left to the potential are one from C1 to C2, of 3.27 Å along ⟨120⟩, with its top at 2.28 eV; one from C2 to C2, of 3.24 Å, at 4.40 eV; one from C2 to C2, of 3.27 Å, at 4.52 eV. Those with no finished band include one from C2 to C2, of 4.51 Å in the ab plane, whose roughly relaxed middle lies at 4.69 eV.", "The easiest path takes 4.07 eV, by a calculation that rests partly on structures which only the potential relaxed.", "The potential's own barrier is rough, as any over 3 eV is, since a potential learns few cells that are so squeezed.", "In the supercell the potential has 3.56 eV for the saddle that limits its own easiest path, and on the same structures, with no atom moved, a second potential, PET-OMat, has 3.58 eV."]}, "run_times": {"this_property": ["The learned potential PET-MAD, relaxations and nudged elastic bands for a vacancy's hops, then single points of the smaller cell in PET-OMat (79 atoms, at least 7 paths, minima and saddles relaxed again with 319 atoms): 40 min on 16 vCPUs (Intel Xeon).", "The learned potential PET-MAD, finite-difference Hessian to precondition DFT's steps, 4 runs (79 atoms): 56 s to 2.0 min each on 4 vCPUs, summing to 5.7 min.", "r²SCAN single point, 11 runs (79 atoms, 4×4×4 k-mesh): 62 s to 9.6 min each on 16 vCPUs (Intel Xeon), summing to 56 min.", "Together these used 26 vCPU-hours."]}}